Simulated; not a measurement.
{"formula": "Rb3BiCl6", "space_group": "P2_1/c", "property": "Bader charges", "method": {"name": "r²SCAN+rVV10, with Bader's analysis of the density", "program": "our DFT code", "known_error": "In our tests on over 100 crystals, our DFT code's and VASP's mean charges of an element differed by 0.01 e in the median, and by about 0.3 e at most, in perchlorates, where our DFT code's match a calculation with all the electrons."}, "notes": ["A Bader charge is not an oxidation state: in a salt it's usually smaller, and in an alloy it also counts how the atoms share the space.", "Our own script averages the atoms' charges, and gives any maximum of the density on a bond between two like atoms of a non-metal or metalloid to those atoms.", "The values leave out spin–orbit coupling.", "The remaining notes are on the crystal's structure and ground state.", "Without spin–orbit coupling, the gap in r²SCAN+rVV10 of a compound of Pb, Bi or Po can be far wider than the real one, as it is in PbTe and Bi₂Te₃.", "With spin–orbit coupling a gap in r²SCAN+rVV10 is usually too narrow, so it needn't be nearer the real one than the gap without."], "structure": {"cell": {"a": 7.533, "b": 8.278, "c": 12.914, "beta": 122.96}, "sites": [["Rb", "2a", 0, 0, 0], ["Rb", "4e", 0.2103, 0.0832, 0.7446], ["Bi", "2d", 0.5, 0, 0.5], ["Cl", "4e", 0.1526, 0.1703, 0.4479], ["Cl", "4e", 0.2668, 0.7225, 0.4254], ["Cl", "4e", 0.403, 0.058, 0.2684]], "relaxed_in": "r²SCAN+rVV10", "starting_structure": "a calculated one from the Open Quantum Materials Database"}, "values": {"mean_charges_e": {"Rb": 0.87, "Bi": 1.77, "Cl": -0.73}, "mean_basin_volumes_Å3": {"Rb": 28.7, "Bi": 20.1, "Cl": 37.2}}, "ground_state": {"method": "r²SCAN+rVV10", "program": "our DFT code", "energy_above_hull_meV_per_atom": 20, "magnetic_order": "none"}, "notes_on_the_results": {"notes": ["The basins leave out 2% of the cell, where the density is under 0.001 electrons per bohr³.", "The remaining notes are on the crystal's structure and ground state.", "The crystal lies 20 meV per atom above another structure of this formula, one built by analogy with a form of Rb₃TlCl₆, in space group P2_1/c too but with its atoms arranged differently."]}, "run_times": {"this_property": ["Our DFT code, r²SCAN+rVV10 single point with Bader charges (20 atoms, 60 k-points): 22 s on 16 vCPUs (Intel Xeon)."]}}